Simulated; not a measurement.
{"formula": "RhIrIn2", "space_group": "Fm-3m", "property": "optical response and colour of a metal", "method": {"name": "r²SCAN", "program": "dft", "known_error": "In our tests on 21 metals, its reflectance near 633 nm missed the measured one by 4 percentage points in the median, but by 19 to 28 in copper, TiN and AuAl₂, and in an earlier test by 38 in VN."}, "notes": ["The spectrum is that of independent particles, without local fields or spin–orbit coupling. The free electrons' damping isn't calculated, but taken as 0.1 eV. The transitions between bands are smeared by 0.1 eV, and their lifetimes, which would smooth peaks and dips, are left out.", "A reflectance is a flat surface's at normal incidence, and the colour is that of its mirror reflection in daylight. They and ε are means over polarisations. The film is free-standing and has that mean ε, and the sunlight is AM1.5G. The sphere is far smaller than the wavelength, and a value for a range is a mean over photon energy.", "The lowest plasmon is taken as the first energy at which ε₁ rises through zero with an ε₂ under 2, or under 5 if that zero is sharp. The strongest peak of energy loss can lie far higher. Over 8 eV ε₁ often grazes zero, so the plasmon can be many eV wide, and another zero could have counted. Its energy hasn't been tested against measurement."], "structure": {"cell": {"a": 6.43}, "sites": [["Rh", "4a", 0, 0, 0], ["Ir", "4b", 0.5, 0.5, 0.5], ["In", "8c", 0.25, 0.25, 0.25]], "relaxed_in": "r²SCAN", "starting_structure": "a calculated one from the Alexandria database"}, "values": {"unscreened_plasma_energy_of_free_electrons_eV": 4.92, "lowest_plasmon_eV": 12.82, "interband_onset_eV": null, "reflectance_percent": {"450 nm": 43, "550 nm": 49, "633 nm": 49, "650 nm": 50}, "permittivity_at_633_nm": {"ε1": 0.99, "ε2": 16}, "interband_ε2": {"0.5 eV": 29, "0.75 eV": 25, "1 eV": 22, "1.25 eV": 19, "1.5 eV": 17, "2 eV": 16, "3 eV": 13, "5 eV": 6.8}, "colour_CIELAB": {"L*": 75, "a*": 0, "b*": 5, "C*": 5}, "sunlight_absorbed_by_an_opaque_piece_percent": 46, "daylight_through_a_10_nm_film_percent": 30, "absorption_of_a_small_sphere_in_water_um2_per_um3": {"400 to 700 nm": 17, "700 to 1350 nm": 7.2}, "mean_interband_ε2_from_800_to_2500_nm": 22}, "ground_state": {"method": "r²SCAN", "program": "dft", "energy_above_hull_meV_per_atom": 49, "magnetic_order": "none"}, "notes_on_the_results": {"notes": ["The mean ε₁ first rises through zero at 1.56 eV, but with an ε₂ of 18 that is too damped to count as a plasmon. The lowest zero that is sharp, or has little loss, is the plasmon at 12.82 eV.", "Up to 8 eV, the mean ε₂ of the transitions between bands has a local peak of 12 at 6.9 eV. It is already over 1 at 0.3 eV, the lowest energy that is looked at, so no onset is given. A clear window, in which it stays under 1 just above the plasmon, is looked for only where the plasmon lies under 5 eV.", "Between 0.5 and 5 eV, a small sphere of it in water absorbs with its most prominent peak at 3.92 eV, where its cross-section for each volume is 48 μm² per μm³ and ε is 0.19 + 6.5i. The sphere's plasmon needs ε₁ near −3.5 and a small ε₂."]}, "run_times": {"this_property": ["r²SCAN single point with independent-particle optics (4 atoms, 1,024 k-points, 63 bands, k·p interpolation between the k-points): 28 s on 4 vCPUs (AMD EPYC)."]}}